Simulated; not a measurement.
{"formula": "TiNiGe2", "space_group": "P4/nmm", "property": "relaxed structure and formation energy", "method": {"name": "r²SCAN", "program": "dft", "known_error": "On magnetic metals in our tests, it missed measured formation enthalpies by 0.08 eV per atom and volumes by 2% on average. Its competing phases and elements may have used any of our builds. Put on one zero, their energies agreed within 0.13 meV per atom in nine of ten, but about one magnetic run in fifty ended in another state."}, "notes": ["A learned potential took the relaxation's first steps, and DFT finished it. No distortion of lower symmetry was looked for, except any that an order of spins or orbitals brings, so the crystal may be unstable against one.", "The hull is built from a list of measured and predicted phases of these elements, in the same method. Most of those were relaxed by a learned potential and then loosely by DFT, which in a few left the potential's cell as it was.", "In our tests the cohesive energies of 22 transition metals missed by 0.4 eV per atom on average, and a compound carries its elements' errors in proportion.", "The states at the Fermi level are averaged over about 0.1 eV.", "A label such as Ge1 counts that element's sites, in the structure's order.", "The formation energy is relative to ω-Ti (lower in r²SCAN than its usual form), ferromagnetic fcc Ni and diamond Ge.", "Our list of phases has no other structure of this formula, so none was compared."], "caution": "Some of these results are doubtful; see the notes after them.", "structure": {"origin_choice": 2, "cell": {"a": 3.68, "c": 8.563}, "sites": [["Ti", "2c", 0.25, 0.25, 0.2599], ["Ni", "2a", 0.75, 0.25, 0], ["Ge", "2b", 0.75, 0.25, 0.5], ["Ge", "2c", 0.25, 0.25, 0.8248]], "relaxed_in": "r²SCAN", "before_relaxation": {"source": "a calculated one from the Alexandria database", "space_group": "P4/nmm", "origin_choice": 2, "cell": {"a": 3.732, "c": 8.492}, "sites": [["Ti", "2c", 0.25, 0.25, 0.256], ["Ni", "2a", 0.75, 0.25, 0], ["Ge", "2b", 0.75, 0.25, 0.5], ["Ge", "2c", 0.25, 0.25, 0.822]]}}, "values": {"formation_energy_eV_per_atom": -0.439, "energy_above_hull_meV_per_atom": 122, "cohesive_energy_eV_per_atom": 4.71, "band_gap_eV": 0.0, "states_at_fermi_level_per_eV_per_atom": 0.63, "unenhanced_sommerfeld_coefficient_mJ_per_K2_per_mol_of_atoms": 1.48, "density_g_per_cm3": 7.21, "volume_Å3_per_atom": 14.49, "magnetic_order": "ferromagnetic", "kind_of_order_is_decided_in_this_method": false, "net_moment_μB_per_formula_unit": 0.57, "dimensions_of_bonding": 3, "is_polar": false, "nearest_neighbours_Å": {"Ni–Ge": 2.37, "Ge–Ge": 2.6, "Ti–Ge": 2.7}, "neighbours": {"Ti": "8 Ge (4 at 2.70 and 4 at 2.76 Å) and 4 Ni at 2.89 Å [distorted cuboctahedron]", "Ni": "4 Ge at 2.37 Å, 4 Ni at 2.60 Å and 4 Ti at 2.89 Å [cuboctahedron]", "Ge1": "4 Ge at 2.60 Å and 4 Ti at 2.76 Å", "Ge2": "4 Ni at 2.37 Å and 4 Ti at 2.70 Å"}, "shortest_distances_of_other_pairs_Å": {"Ti–Ti": 3.68}, "lowest_mixture_of_other_formulas": [{"formula": "TiNiGe", "space_group": "F-43m", "share_of_atoms": 0.75, "formation_energy_eV_per_atom": -0.749, "structure_is_by_analogy": true}, {"formula": "Ge", "share_of_atoms": 0.25}], "energy_above_that_mixture_meV_per_atom": 122}, "notes_on_the_results": {"notes": ["The magnetic order is undecided, since the lowest states are too close to rank with confidence. DFT often gives a metal weak moments that the real one lacks, so this one's may not be real."]}, "run_times": {"relaxation_and_ground_state": ["The learned potential PET-OMat, first guess at the structure, which DFT may not use (8 atoms): 10 s on 4 vCPUs (Intel Xeon).", "r²SCAN single point, 11 runs: from 9 s (8 atoms, 72 k-points, spin-polarised) to 36 s (8 atoms, 784 k-points, spin-polarised) on 4 vCPUs (AMD EPYC), summing to 3.8 min.", "r²SCAN single point, 6 runs (16 atoms, spin-polarised): from 10 s (128 k-points, light settings) to 21 s (392 k-points) on 16 vCPUs (AMD EPYC), summing to 78 s.", "r²SCAN relaxation (8 atoms, 294 k-points, spin-polarised, 6 steps): 12 s on 16 vCPUs (AMD EPYC).", "r²SCAN single point (8 atoms, 256 k-points, spin-polarised, light settings): 2.7 min on 4 vCPUs (AMD EPYC).", "r²SCAN single point with band energies (8 atoms, 784 k-points, bands at 186 k-points, spin-polarised): 10 s on 16 vCPUs (AMD EPYC).", "Together these used 53 vCPU-minutes."]}}